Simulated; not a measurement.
{"formula": "MnAl2Te4", "space_group": "I-4", "property": "lattice thermal conductivity", "of": {"temperature_K": 300}, "method": {"name": "the phonons' Boltzmann equation with three-phonon, four-phonon and isotope scattering but none by spins, and wave-like tunnelling between branches, on forces from r²SCAN+rVV10", "program": "The DFT code, phono3py 4.13 and FourPhonon 1.3, with our own scripts for the force constants", "known_error": "In our test of r²SCAN near 300 K on 44 crystals that are bonded in three dimensions, it lay typically 13% above single crystals' measured values and 50% above polycrystals', and one in ten was off by a factor of 2. None of those was a metal or a magnet, or held hydrogen."}, "notes": ["The crystal is taken as perfectly ordered, and any mixing of its elements on one kind of site, as in a solid solution, would usually lower the conductivity, and greatly if their masses differ widely.", "The conductivity is a mean over directions, for the perfect lattice as it is at 0 K, whether or not that survives to this temperature.", "The force constants were fitted to the forces in 100 randomly displaced supercells, with Born charges found by perturbation theory with PBEsol+U, on the crystal as relaxed in that, with a U of 3.9 eV on Mn.", "The strongest bonds set the cubic forces' share, which says little of a loosely held atom.", "The carriers' medians are weighted by the heat that each mode carries, and that of the free path needn't be the product of the other two. These medians follow whichever modes still carry the heat, so more scattering can raise them.", "Branches are counted from the lowest at each wavevector.", "The phonons' mesh has 1,694 wavevectors, and a listed mode's share of the heat is that of all its equivalent wavevectors together. The modes nearest Γ also stand for the longer waves that the mesh misses, so their shares, and those of the lowest frequencies, depend on the mesh.", "Tunnelling between branches is in the conductivity, and is left out of the shares of the heat and of the medians.", "The grains' walls are taken to scatter every phonon. The values by axis within one grain include tunnelling.", "The heat capacity and the diffusivity too are the vibrations' alone.", "Wavevectors q are in the reciprocal axes of the conventional cell.", "The values leave out spin–orbit coupling.", "The remaining notes are on the crystal's structure and ground state.", "Without a U, the gap in r²SCAN+rVV10 of a compound with moments on an open d shell can be several times too narrow.", "With spin–orbit coupling a gap in r²SCAN+rVV10 is usually too narrow, so it needn't be nearer the real one than the gap without.", "r²SCAN+rVV10 can choose the wrong magnetic order, or give one to a crystal that really has none."], "structure": {"cell": {"a": 6.11, "c": 11.792}, "sites": [["Mn", "2a", 0, 0, 0], ["Al", "2b", 0, 0, 0.5], ["Al", "2c", 0, 0.5, 0.25], ["Te", "8g", 0.2322, 0.2529, 0.6342]], "relaxed_in": "r²SCAN+rVV10", "starting_structure": "a calculated one from the Alexandria database"}, "values": {"conductivity_W_per_m_K": 4.6, "conductivity_by_axis_W_per_m_K": {"a": 4.3, "b": 4.3, "c": 5.4}, "isotopically_pure_conductivity_W_per_m_K": 4.7, "conductivity_in_100_nm_grains_W_per_m_K": 2.6, "conductivity_by_axis_within_one_100_nm_grain_W_per_m_K": {"a": 2.4, "b": 2.4, "c": 3.0}, "frequency_below_which_heat_is_carried_in_100_nm_grains_cm-1": {"50%": 40, "90%": 81}, "percent_of_heat_by_the_lowest_three_branches_in_100_nm_grains": 68, "lattice_thermal_diffusivity_mm2_per_s": 3.8, "isochoric_heat_capacity_MJ_per_m3_K": 1.23, "heat_carriers": {"median_free_path_nm": 81, "median_speed_km_per_s": 1.7, "median_lifetime_ps": 39, "percent_of_heat_capacity_that_carries_half_the_heat": 1.5}, "frequency_below_which_heat_is_carried_cm-1": {"50%": 33, "90%": 74}, "percent_of_heat_by_frequency_cm-1": {"0 to 10": 4, "10 to 20": 18, "20 to 30": 21, "30 to 40": 23, "40 to 50": 11, "50 to 60": 5, "60 to 70": 4, "70 to 80": 7, "80 to 90": 2, "over 90": 4}, "percent_of_heat_by_branch": {"1": 31, "2": 29, "3": 20, "4": 2, "5": 2, "6": 4, "7 to 21": 12}, "modes_that_carry_the_most_heat": [{"branch": 3, "at": "q = (1/11, 0, 1/7)", "equivalent_wavevectors": 8, "frequency_cm-1": 23, "speed_km_per_s": 3.5, "lifetime_ps": 62, "percent_of_heat": 2.3}, {"branch": 3, "at": "q = (1/11, 0, 0)", "equivalent_wavevectors": 4, "frequency_cm-1": 16, "speed_km_per_s": 3.1, "lifetime_ps": 120, "percent_of_heat": 2.2}, {"branch": 1, "at": "q = (1/11, 0, 1/7)", "equivalent_wavevectors": 8, "frequency_cm-1": 10, "speed_km_per_s": 1.6, "lifetime_ps": 270, "percent_of_heat": 2.1}, {"branch": 2, "at": "q = (1/11, 0, 1/7)", "equivalent_wavevectors": 8, "frequency_cm-1": 15, "speed_km_per_s": 2.2, "lifetime_ps": 120, "percent_of_heat": 1.9}, {"branch": 2, "at": "q = (1/11, 0, 0)", "equivalent_wavevectors": 4, "frequency_cm-1": 11, "speed_km_per_s": 2.3, "lifetime_ps": 190, "percent_of_heat": 1.9}, {"branch": 1, "at": "q = (1/11, 0, 0)", "equivalent_wavevectors": 4, "frequency_cm-1": 10, "speed_km_per_s": 2.0, "lifetime_ps": 230, "percent_of_heat": 1.8}, {"branch": 3, "at": "q = (1/11, 1/11, 1/7)", "equivalent_wavevectors": 8, "frequency_cm-1": 30, "speed_km_per_s": 3.4, "lifetime_ps": 47, "percent_of_heat": 1.6}, {"branch": 3, "at": "q = (0, 0, 1/7)", "equivalent_wavevectors": 2, "frequency_cm-1": 13, "speed_km_per_s": 3.2, "lifetime_ps": 180, "percent_of_heat": 1.3}], "heat_capacity_weighted_anharmonic_linewidth_percent_of_frequency": 0.83, "cubic_forces_at_classical_thermal_displacements_percent_of_harmonic": 19, "four_phonon_percent_of_heat_carrying_phonons_scattering": 10, "tunnelling_percent_of_conductivity": 1}, "ground_state": {"method": "r²SCAN+rVV10", "program": "dft", "energy_above_hull_meV_per_atom": 0, "magnetic_order": "antiferromagnetic"}, "notes_on_the_results": {"notes": ["The forces are those of the antiferromagnetic state that was calculated, at 0 K. Its spins then have less symmetry than the crystal, so the fit averages the force constants over their domains, and misses the harmonic forces by 0.8%. Heat that the spins carry is left out, and so is their scattering of phonons. That scattering would lower the lattice's part, above all where the spins are disordered. In our test at 300 K, MnF₂, MnO and MnTe, and NiO and Fe₂O₃ with a U, came out at 0.7 to 1.4 times their measured conductivities, but Cr₂O₃ at 3.4 times.", "The conductivity would be 12% higher without four-phonon scattering, and 1% lower in the relaxation-time approximation.", "Our own correction for the longest sound waves, which phono3py's mesh samples poorly, gives 9% of the conductivity.", "By the fitted force constants, the lowest optical mode at Γ is 59 cm⁻¹, with 83% of its kinetic energy on Te and 14% on Mn; and the lowest mode of the waves that double the cell, at q = (1/2, 1/2, 0), is 38 cm⁻¹, with 79% of its kinetic energy on Te and 12% on Mn. Under 40 cm⁻¹ the fit can be off by tens of cm⁻¹, and can hide a weak instability. A mode can be low because its atoms are heavy, so these shares needn't show which atom is held most loosely.", "A separate calculation of its harmonic spectrum, by frozen waves, found no imaginary mode at its own wavevectors."]}, "run_times": {"this_property": ["Drawing of randomly displaced supercells: 2 s on 4 vCPUs (Intel Xeon).", "r²SCAN+rVV10 single point, 104 runs (spin-polarised): from 18 s (42 atoms, 6 k-points) to 2.3 min (70 atoms, 6 k-points) on 16 vCPUs, summing to 66 min.", "PBEsol+U single point (14 atoms, 24 k-points, spin-polarised): 16 s on 4 vCPUs (AMD EPYC).", "PBEsol+U single point (14 atoms, 90 k-points, spin-polarised): 27 s on 16 vCPUs (AMD EPYC).", "PBEsol+U relaxation (14 atoms, 24 k-points, spin-polarised, 5 steps): 15 s on 16 vCPUs (AMD EPYC).", "PBEsol+U single point with band energies, 3 runs (14 atoms, 90 k-points, spin-polarised): from 23 s (bands at 15 k-points) to 51 s (bands at 113 k-points) on 16 vCPUs (AMD EPYC), summing to 1.7 min.", "PBEsol+U DFPT permittivity and Born charges with their ground state (14 atoms, 40 k-points, 90-point k-mesh for the density and further k-points of its own for the field's response, spin-polarised): 3.0 min on 16 vCPUs (AMD EPYC).", "phono3py and FourPhonon, phonon Boltzmann transport with three-phonon scattering and randomly sampled four-phonon processes, after a fit of force constants to given forces (7 atoms, 1,694 three-phonon q-points): 4.6 min on 16 vCPUs (Intel Xeon).", "Together these used 20 vCPU-hours."]}}